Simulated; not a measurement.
{"formula": "BaZnPF", "space_group": "P4/nmm", "property": "point defect", "of": {"defect": "C on P's site"}, "method": {"name": "HSE06 supercell at one k-point, with the atoms held where r²SCAN left them after a search in PBEsol, and corrected for its size", "program": "VASP 6.6.1, with our DFT code for the band gap and the permittivities, and pydefect 0.10.1 for the correction", "known_error": "Only two deep acceptors' levels were checked, which were 0.06 and 0.13 eV deeper than measured; it binds localised holes less deeply than our study in r²SCAN, by up to 2 eV in the widest gaps."}, "notes": ["Charges from +1 to −1 were calculated, in a supercell of 64 atoms whose images lie 11.7 Å apart. There, at one mean-value k-point, away from Γ, VASP relaxed seven defect structures with PBEsol, and then, with r²SCAN, the best at each charge that the defect held. A relaxation stops, often at its first step in the second functional, once it is predicted to gain under 4 meV more in the first or 8 meV in the second, and that gain is counted. One that runs out of steps may have up to 50 meV left. The size correction (after Kumagai and Oba) uses a static permittivity of 12.8 to 17.4 by axis.", "Only the nearest neighbours are listed, so longer bonds may be left out."], "values": {"host_band_gap_eV": 1.23, "stable_charges": [0, -1], "further_charges_may_be_stable": true, "transition_levels": [{"charges": "0/-1", "above_valence_band_eV": 0.64, "below_conduction_band_eV": 0.58}]}, "structure": {"origin_choice": 2, "cell": {"a": 4.141, "c": 9.497}, "sites": [["Ba", "2c", 0.25, 0.25, 0.3312], ["Zn", "2a", 0.75, 0.25, 0], ["P", "2c", 0.25, 0.25, 0.8531], ["F", "2b", 0.75, 0.25, 0.5]], "relaxed_in": "r²SCAN", "starting_structure": "a measured one from the Crystallography Open Database"}, "ground_state": {"method": "r²SCAN", "program": "our DFT code", "energy_above_hull_meV_per_atom": 0, "magnetic_order": "none"}, "notes_on_the_results": {"notes": ["VASP then ran HSE06 on two of the defect's structures and on the perfect cell, with the atoms held. Those are the states that were stable in r²SCAN or might become so, and the hybrid hasn't tested any other charge. The valence-band top is the perfect cell's highest level, moved by r²SCAN's step from its k-point to the true top, and the gap of 1.2 eV is HSE06's by our DFT code.", "As the Fermi level rises through the gap, the defect's charge goes from 0 to −1. (0/−1) lies 0.64 eV above the valence-band top and 0.58 eV below the conduction-band bottom. No positive state was found to be stable in the gap (but no starting structure put a second hole into the first one's distortion).", "Counting from the valence-band top, the study from r²SCAN's energies, in the same gap, has (0/−1) at 0.65 eV. That study's energy at a charge of 0 isn't plain r²SCAN's, whose self-interaction tends to spread a carrier. The trapped hole's energy is taken from its orbital, as calculated in the same structure without that carrier.", "At a charge of −1, it has 4 Zn at 2.14 Å and 4 Ba at 3.46 Å, where P had 4 Zn at 2.50 Å and 4 Ba at 3.41 Å. At a charge of 0, with one unpaired electron and 65% of the atoms' spin on one C, it has 4 Zn at 2.12 Å, where P had 4 Zn at 2.50 Å and 4 Ba at 3.41 Å (of which 4 Ba are now 3.64 Å away), and lies 0.4 Å off the site.", "With self-interaction taken out, the study in r²SCAN traps a hole 0.65 eV from the valence-band top, at a charge of 0. Methods can differ by half an eV or more on such a carrier, even on one structure.", "The remaining notes are on the crystal's structure and ground state.", "At its size, the gap in r²SCAN is typically 20 to 40% too narrow, by our tests, and can be under half the real one."]}, "run_times": {"this_property": ["Our DFT code, r²SCAN single point (8 atoms, 64 k-points): 8 s on 4 vCPUs (AMD EPYC).", "Our DFT code, HSE06 single point (8 atoms, 147 k-points): 25 s on 16 vCPUs (Intel Xeon).", "Our DFT code, r²SCAN single point with band energies (8 atoms, 147 k-points, bands at 4 k-points): 6 s on 4 vCPUs (Intel Xeon).", "Our DFT code, r²SCAN DFPT Γ-point phonons, permittivity and Born charges with their ground state (8 atoms, 256 k-points, further k-points of its own for the field's response): 48 s on 16 vCPUs (AMD EPYC).", "pydefect, finite-size charge corrections, 11 runs: 2 to 3 s each on 4 vCPUs, summing to 26 s.", "Its runs, timed or not, include those on the perfect crystal, and the semilocal search for the defect's structures."]}}